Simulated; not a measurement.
{"formula": "MgAu2F8", "space_group": "P2_1/c", "property": "electric field gradients and quadrupole couplings", "method": {"name": "r²SCAN", "program": "dft", "known_error": "These runs use's own PAW data, which differ from the ground state's."}, "notes": ["The gradients are for atoms at rest. Vzz is the tensor's principal value of largest size. A coupling is the size of eQVzz/h, for the isotope's tabulated quadrupole moment Q (Stone, IAEA, INDC(NDS)-0833, 2021). A site's number counts its element's sites in the structure's order.", "Spin–orbit coupling is left out, which can move the gradients at and beside Au. In our tests it moved some heavy elements' by next to nothing, and Bi's in Bi₂Se₃ by over half.", "The remaining notes are on the crystal's structure and ground state.", "In our tests on compounds of Rh, Ir, Pd, Pt or Au with oxygen or a halogen, the gap in r²SCAN was typically 30 to 50% narrower than HSE06's, which may itself be too wide.", "With spin–orbit coupling a gap in r²SCAN is usually too narrow, so it needn't be nearer the real one than the gap without."], "caution": "The crystal's structure or ground state is in some doubt; see the notes after the results.", "structure": {"cell": {"a": 5.494, "b": 5.545, "c": 10.697, "beta": 109.54}, "sites": [["Mg", "2a", 0, 0, 0], ["Au", "4e", 0.3714, 0.2066, 0.336], ["F", "4e", 0.0737, 0.0994, 0.1898], ["F", "4e", 0.167, 0.2111, 0.4551], ["F", "4e", 0.3251, 0.6865, 0.5213], ["F", "4e", 0.4289, 0.6982, 0.2791]], "relaxed_in": "r²SCAN", "starting_structure": "a measured one from the Crystallography Open Database"}, "values": {"sites": {"Mg": {"Vzz_1e21_V_per_m2": -0.75, "asymmetry": 0.48, "isotope": "25Mg", "quadrupole_coupling_size_MHz": 3.61, "highest_NQR_line_MHz": 1.04}, "Au": {"Vzz_1e21_V_per_m2": -25.7, "asymmetry": 0.11, "Vzz_axis": "at 90° to its shortest bond (to F)", "isotope": "197Au", "quadrupole_coupling_size_MHz": 340, "highest_NQR_line_MHz": 170}, "F1": {"Vzz_1e21_V_per_m2": 21.6, "asymmetry": 0.13}, "F2": {"Vzz_1e21_V_per_m2": 20.0, "asymmetry": 0.21}, "F3": {"Vzz_1e21_V_per_m2": 21.9, "asymmetry": 0.13}, "F4": {"Vzz_1e21_V_per_m2": 25.7, "asymmetry": 0.1}}}, "ground_state": {"method": "r²SCAN", "program": "dft", "energy_above_hull_meV_per_atom": 0, "magnetic_order": "none"}, "notes_on_the_results": {"notes": ["Among the atoms of Au, Vzz lies along 2 different directions.", "By Löwdin's projections in the DFT code, Au's d orbitals hold 8.81 electrons, and dxy + dx²−y² − (dxz + dyz)/2 − dz² is −0.93, with z along the axis of Vzz. These counts move charge from anions to cations, so they compare only between sites with like neighbours, and to about 0.03 electron. A positive imbalance makes Vzz more positive, but uneven p orbitals, which aren't counted, often outweigh it.", "The gradient at Au is less sure than the known error says. Those of linear gold(I) were 11 to 38% too small, and those of square-planar gold(III) up to 1.9 mm/s off, most of all where the measured one is near zero.", "The remaining notes are on the crystal's structure and ground state.", "Learned potentials relaxed some other structures of this formula and put them higher, and DFT didn't calculate them, so one may still be lower."]}, "run_times": {"this_property": ["r²SCAN single point with electric field gradients (22 atoms, 140 k-points): 58 s on 4 vCPUs (Intel Xeon).", "r²SCAN single point (22 atoms, 140 k-points): 15 s on 16 vCPUs (Intel Xeon).", "Together these used 7.9 vCPU-minutes."]}}